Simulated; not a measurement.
{"formula": "C21H21NO", "space_group": "P1", "property": "relaxed structure and formation energy", "method": {"name": "r²SCAN+rVV10", "program": "dft", "known_error": "On molecular and organic crystals with hydrogen in our tests, none with a Hubbard U, it put 14 formation energies 0.1 eV per atom below their measured enthalpies, and made volumes 5% too small, on average. Its competing phases and elements may have used any of our builds. Put on one zero, their energies agreed within 0.13 meV per atom in nine of ten, but about one magnetic run in fifty ended in another state."}, "notes": ["The hull is built from a list of measured and predicted phases of these elements, in the same method. Most of those were relaxed by a learned potential and then loosely by DFT, which in a few left the potential's cell as it was.", "The formation energy leaves out zero-point energy, which matters with so much hydrogen.", "The cohesive energy is relative to free atoms, and not to free molecules.", "An organic compound can lie far above the hull and still keep, since its bonds change only over high barriers.", "The groups are judged by their atoms' distances, and leave out bonds to metals.", "A label such as C1 counts that element's sites, in the structure's order.", "The formation energy is relative to graphite, H₂ molecules, O₂ molecules and N₂ molecules.", "Our list of phases has no other structure of this formula, so none was compared.", "In a crystal of molecules, the gap in r²SCAN+rVV10 was typically 35 to 45% narrower than by G₀W₀ in our tests."], "caution": "Some of these results are doubtful; see the notes after them.", "values": {"formation_energy_eV_per_atom": -0.056, "energy_above_hull_meV_per_atom": 168, "cohesive_energy_eV_per_atom": 5.02, "band_gap_eV": 2.77, "gap_is_direct": false, "least_direct_gap_eV": 2.88, "density_g_per_cm3": 1.3, "volume_Å3_per_atom": 8.82, "magnetic_order": "none", "covalent_groups_of_non_metals_per_formula_unit": {"C21H21NO": 1}, "dimensions_of_bonding": 0, "is_polar": true, "nearest_neighbours_Å": {"C–H": 1.08, "C–O": 1.25, "C–C": 1.34, "C–N": 1.34}, "neighbours": {"C1, C2, C7, C9, C13, C15, C17, C18, C19, C20 and C21": "1 H at 1.08 to 1.09 Å and 2 C at 1.38 to 1.43 Å (C–C–C 119 to 123°)", "C3 and C4": "2 H at 1.09 to 1.10 Å (106 to 108° apart), 1 N at 1.44 to 1.46 Å and 1 C at 1.51 to 1.53 Å (N–C–C 104 to 116°)", "C5, C8 and C16": "3 C at 1.34 to 1.51 Å", "C6 and C11": "2 H at 1.09 Å (105 to 108° apart) and 2 C at 1.50 to 1.54 Å (C–C–C 105 to 106°)", "C10": "1 N at 1.34 Å and 2 C at 1.38 and 1.50 Å", "C12": "2 H at 1.08 Å (117° apart) and 1 C at 1.34 Å", "C14": "1 O at 1.25 Å and 2 C at 1.43 and 1.50 Å", "H1, H2, H3, H4, H5, H6, H7, H8, H9, H10, H11, H12, H13, H14, H15, H16, H17, H18, H19, H20 and H21": "1 C at 1.08 to 1.10 Å", "O": "1 C at 1.25 Å", "N": "3 C (1 at 1.34, 1 at 1.44 and 1 at 1.46 Å)"}, "lowest_mixture_of_other_formulas": [{"formula": "CH4", "space_group": "I-43m", "share_of_atoms": 0.455, "formation_energy_eV_per_atom": -0.258, "structure_is_from": "the Materials Project"}, {"formula": "C", "share_of_atoms": 0.386}, {"formula": "NH3·H2O", "space_group": "Pbca", "share_of_atoms": 0.159, "formation_energy_eV_per_atom": -0.675}], "energy_above_that_mixture_meV_per_atom": 168}, "measured": ["Measured at an unlisted temperature: a = 5.781 Å, b = 7.941 Å, c = 9.609 Å, α = 82.58°, β = 76.79° and γ = 83.51° (Madeley et al., Acta Crystallographica E, 2012; COD 2236837). The relaxed volume is 8.5% smaller. In the measured cell, the relaxed fractional coordinates put the farthest atom 0.58 Å from its measured place.", "Measured: volume 9.64 Å³/atom (293 K, diffraction)."], "structure": {"cell": {"a": 5.475, "b": 7.866, "c": 9.443, "alpha": 82.49, "beta": 76.65, "gamma": 80.11}, "sites": [["C", "1a", 0, 0, 0], ["C", "1a", 0.0979, 0.46, 0.7825], ["C", "1a", 0.1636, 0.0988, 0.3084], ["C", "1a", 0.1549, 0.4185, 0.3084], ["C", "1a", 0.2035, 0.6699, 0.1122], ["C", "1a", 0.2617, 0.9397, 0.4026], ["C", "1a", 0.2556, 0.9359, 0.952], ["C", "1a", 0.3111, 0.4956, 0.1685], ["C", "1a", 0.3554, 0.7736, 0.008], ["C", "1a", 0.4157, 0.1961, 0.4438], ["C", "1a", 0.4459, 0.0028, 0.4783], ["C", "1a", 0.5305, 0.4086, 0.1017], ["C", "1a", 0.5352, 0.3107, 0.4927], ["C", "1a", 0.6942, 0.259, 0.596], ["C", "1a", 0.7041, 0.5741, 0.6358], ["C", "1a", 0.7964, 0.3968, 0.6515], ["C", "1a", 0.8087, 0.6927, 0.692], ["C", "1a", 0.8484, 0.901, 0.1055], ["C", "1a", 0.9948, 0.3424, 0.7248], ["C", "1a", 0.948, 0.7382, 0.1613], ["C", "1a", 1.0052, 0.6359, 0.7657], ["H", "1a", 0.0849, 0.7292, 0.8097], ["H", "1a", 0.1043, 0.8946, 0.4838], ["H", "1a", 0.1331, 0.5016, 0.3965], ["H", "1a", 0.2409, 0.0922, 0.1912], ["H", "1a", 0.2524, 0.4155, 0.8388], ["H", "1a", 0.4033, -0.0286, 0.5967], ["H", "1a", 0.3542, 0.8335, 0.3363], ["H", "1a", 0.3795, 0.0124, 0.8714], ["H", "1a", 0.4974, 0.4467, 0.4554], ["H", "1a", 0.555, 0.7272, 0.9709], ["H", "1a", 0.6034, 0.2821, 0.1484], ["H", "1a", 0.6441, 0.9466, 0.4412], ["H", "1a", 0.5465, 0.6205, 0.5825], ["H", "1a", 0.6422, 0.4591, -0.0005], ["H", "1a", 0.6495, 0.9498, 0.1436], ["H", "1a", 0.7385, 0.83, 0.6796], ["H", "1a", 0.8223, 0.6639, 0.242], ["H", "1a", 0.9568, 0.122, 0.325], ["H", "1a", 1.0671, 0.2053, 0.7332], ["H", "1a", 0.9199, 0.1261, 0.9566], ["H", "1a", 0.9628, 0.4167, 0.2938], ["O", "1a", 0.7545, 0.1054, 0.6427], ["N", "1a", 0.2481, 0.2432, 0.3573]], "relaxed_in": "r²SCAN+rVV10", "before_relaxation": {"source": "a measured one from the Crystallography Open Database", "space_group": "P1", "cell": {"a": 5.781, "b": 7.941, "c": 9.609, "alpha": 82.58, "beta": 76.79, "gamma": 83.51}, "sites": [["C", "1a", 0, 0, 0], ["C", "1a", 0.0026, 0.4903, 0.7756], ["C", "1a", 0.0882, 0.1198, 0.3274], ["C", "1a", 0.1103, 0.4374, 0.3114], ["C", "1a", 0.1635, 0.6797, 0.1106], ["C", "1a", 0.2069, 0.9703, 0.3985], ["C", "1a", 0.2306, 0.9448, 0.9584], ["C", "1a", 0.251, 0.5059, 0.1679], ["C", "1a", 0.3124, 0.7814, 0.0119], ["C", "1a", 0.3409, 0.2244, 0.4513], ["C", "1a", 0.3525, 0.0346, 0.4883], ["C", "1a", 0.4406, 0.4197, 0.0999], ["C", "1a", 0.4596, 0.3362, 0.4982], ["C", "1a", 0.5998, 0.2901, 0.6022], ["C", "1a", 0.6434, 0.598, 0.6346], ["C", "1a", 0.7142, 0.425, 0.6532], ["C", "1a", 0.7542, 0.7148, 0.6855], ["C", "1a", 0.8464, 0.9039, 0.0959], ["C", "1a", 0.8924, 0.3757, 0.7255], ["C", "1a", 0.9293, 0.7442, 0.1518], ["C", "1a", 0.9351, 0.6609, 0.7553], ["H", "1a", 0.0114, 0.7394, 0.7886], ["H", "1a", 0.0891, 0.899, 0.4587], ["H", "1a", 0.1164, 0.5133, 0.3816], ["H", "1a", 0.122, 0.1156, 0.2243], ["H", "1a", 0.1244, 0.4526, 0.8238], ["H", "1a", 0.2867, 0.0059, 0.5898], ["H", "1a", 0.309, 0.9031, 0.3272], ["H", "1a", 0.3355, 0.0142, 0.8947], ["H", "1a", 0.448, 0.4496, 0.4596], ["H", "1a", 0.4708, 0.7414, 0.9797], ["H", "1a", 0.489, 0.3119, 0.1394], ["H", "1a", 0.5162, 0.9851, 0.4658], ["H", "1a", 0.5203, 0.6355, 0.5874], ["H", "1a", 0.527, 0.4663, 0.0122], ["H", "1a", 0.687, 0.944, 0.1242], ["H", "1a", 0.7059, 0.8304, 0.6723], ["H", "1a", 0.8237, 0.6788, 0.219], ["H", "1a", 0.9168, 0.1255, 0.3638], ["H", "1a", 0.9399, 0.2602, 0.7411], ["H", "1a", 0.9449, 0.1066, 0.9619], ["H", "1a", 0.9449, 0.4391, 0.3051], ["O", "1a", 0.6393, 0.1417, 0.6551], ["N", "1a", 0.1891, 0.2675, 0.3631]]}}, "notes_on_the_results": {"notes": ["DFT reaches this structure both by itself and after a learned potential has taken the relaxation's first steps. No distortion of lower symmetry was looked for, except any that an order of spins or orbitals brings, so the crystal may be unstable against one.", "The crystal's relaxation moved far from the starting structure.", "Its volume ends 9% smaller than in the measured structure from which it began. The calculation leaves out thermal and zero-point expansion.", "The strongest bonds, judged by their lengths, form separate C₂₁H₂₁ON groups, and the shortest contact between those is H–H at 2.13 Å. Between atoms other than H it is C–O at 3.19 Å.", "No moments survive from a start with parallel spins.", "The band gap is indirect, from the zone-boundary point k = (0, 0.5, 0) to the zone-boundary point k = (0.5, 0, 0.5). The least direct gap lies at a point near k = (0.15, 0.48, 0.1). Here k is in the reciprocal axes of the conventional cell."]}, "run_times": {"relaxation_and_ground_state": ["The learned potential PET-MAD, first guess at the structure, which DFT may not use (44 atoms): 58 s on 4 vCPUs (AMD EPYC).", "r²SCAN+rVV10 single point, 2 runs (44 atoms, 24 k-points, spin-polarised): 15 to 16 s each on 16 vCPUs (AMD EPYC).", "r²SCAN+rVV10 relaxation, 5 runs (44 atoms): from 10 s (18 k-points, 2 steps) to 29 s (24 k-points, 16 steps) on 16 vCPUs (AMD EPYC), summing to 1.8 min.", "r²SCAN+rVV10 single point with band energies, 3 runs (44 atoms, 32 k-points): from 11 s (bands at 52 k-points) to 21 s (bands at 113 k-points) on 16 vCPUs (AMD EPYC), summing to 46 s.", "Together these used 52 vCPU-minutes."]}}